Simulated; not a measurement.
{"formula": "Ba2WF8", "space_group": "C2/m", "property": "phonon spectrum", "method": {"name": "harmonic phonons by finite displacements in r²SCAN+U", "program": "Our DFT code for the forces and phonopy 4.13 for the interpolation, with our own scripts for the force constants and sums", "known_error": "In our tests of r²SCAN, 11 of 136 crystals with a measured structure had an imaginary mode, and in 7 crystals whose lowest mode was at 20i to 73i cm⁻¹, VASP's lay within 9 cm⁻¹ of it."}, "notes": ["The force constants are from frozen waves at 6 distinct wavevectors, on a superlattice that is at least 9 Å across.", "The LO–TO splitting is from Born charges and ε∞ found by perturbation theory in our DFT code with PBEsol+U, on the crystal as relaxed in PBEsol+U, with a U of 6.2 eV on W, so the longitudinal modes and the highest frequency are less sure than the rest.", "The zone's boundary is listed only where a wave doubles the cell.", "The dispersion's lines are in the reciprocal axes of the conventional cell, and run from Γ up to the wave that doubles the primitive cell. A point with * is interpolated, which is least sure for the lowest branches, and can make a real mode imaginary. At ζ = 0 the longitudinal modes have their shift for that direction. On a superlattice under 10 Å across, a low mode with * can be off by half or more, as one was in our test of HfVGe.", "A negative frequency is an imaginary one.", "Wavevectors q are in the reciprocal axes of the conventional cell.", "The values leave out spin–orbit coupling.", "The remaining notes are on the crystal's structure and ground state.", "The gap in r²SCAN+U may be too narrow, but a U on Mo or W can also open a gap in a crystal that is really a metal.", "The magnetic orders were compared without spin–orbit coupling, which is strong on W, and can change which is lowest.", "r²SCAN+U can choose the wrong magnetic order, or give one to a crystal that really has none."], "caution": "Some of these results are doubtful; see the notes after them.", "structure": {"cell": {"a": 10.778, "b": 7.962, "c": 4.973, "beta": 108.92}, "sites": [["Ba", "4i", 0.3374, 0, 0.6421], ["W", "2a", 0, 0, 0], ["F", "4i", 0.1113, 0, 0.7627], ["F", "4i", 0.4109, 0, 0.1929], ["F", "8j", 0.1244, 0.1663, 0.2519]], "relaxed_in": "r²SCAN+U (U = 3 eV on W)", "starting_structure": "a calculated one from the Alexandria database"}, "values": {"has_imaginary_modes": true, "most_imaginary_frequency_cm-1": -332, "most_imaginary_at": "q = (1, 0, 0)", "highest_frequency_cm-1": 633, "optical_frequencies_at_gamma_cm-1": [-263, 65, 74, 80, 80, 89, 99, 116, 122, 138, 140, 147, 165, 172, 200, 212, 213, 224, 226, 231, 233, 248, 251, 268, 304, 447, 465, 517, 550, 623], "frequencies_at_zone_boundary_cm-1": {"q = (1, 0, 0)": [-332, 17, 47, 50, 54, 55, 78, 85, 88, 96, 99, 108, 134, 140, 146, 170, 170, 198, 213, 215, 230, 231, 233, 247, 264, 268, 269, 287, 464, 494, 521, 578, 624], "q = (0, 0, 1/2)": [-299, -22, 49, 66, 69, 77, 77, 91, 99, 108, 119, 122, 139, 145, 158, 170, 184, 201, 204, 210, 227, 231, 233, 233, 235, 284, 306, 318, 456, 502, 513, 575, 628], "q = (1, 0, 1/2)": [-274, 4, 13, 50, 79, 80, 88, 99, 106, 113, 113, 128, 136, 140, 160, 165, 187, 200, 205, 214, 221, 233, 235, 240, 242, 280, 311, 321, 446, 468, 536, 562, 630], "q = (1/2, 1/2, 1/2)": [-245, -3, 60, 72, 74, 76, 87, 94, 101, 108, 108, 116, 141, 144, 159, 170, 184, 200, 203, 220, 225, 227, 233, 235, 241, 279, 311, 329, 458, 482, 520, 567, 629], "q = (1/2, 1/2, 0)": [-242, 39, 46, 61, 64, 71, 80, 81, 86, 86, 92, 102, 142, 147, 149, 171, 172, 201, 211, 215, 230, 231, 233, 243, 245, 268, 289, 316, 458, 491, 516, 572, 624]}, "dispersion_cm-1": {"(ζ, 0, 0)": {"ζ = 0": [-263, 0, 0, 0, 66, 74, 80, 80, 89, 99, 123, 126, 138, 147, 149, 165, 172, 200, 212, 222, 224, 226, 231, 233, 251, 268, 295, 308, 447, 491, 517, 593, 623], "ζ = 1/2*": [-298, 25, 38, 48, 69, 70, 80, 82, 85, 90, 100, 102, 139, 141, 155, 169, 171, 199, 213, 215, 227, 232, 237, 242, 249, 267, 291, 294, 455, 492, 518, 586, 624], "ζ = 1": [-332, 17, 47, 50, 54, 55, 78, 85, 88, 96, 99, 108, 134, 140, 146, 170, 170, 198, 213, 215, 230, 231, 233, 247, 264, 268, 269, 287, 464, 494, 521, 578, 624]}, "(0, ζ, 0)": {"ζ = 0": [-263, 0, 0, 0, 65, 74, 80, 80, 89, 99, 116, 138, 140, 147, 162, 165, 173, 200, 213, 214, 226, 231, 233, 238, 248, 251, 268, 304, 465, 515, 517, 550, 623], "ζ = 1/2*": [-249, -8, 30, 59, 70, 72, 73, 84, 90, 99, 99, 118, 133, 140, 160, 167, 173, 201, 211, 217, 226, 233, 233, 245, 250, 265, 268, 307, 470, 496, 523, 560, 624], "ζ = 1": [-332, 17, 47, 50, 54, 55, 78, 85, 88, 96, 99, 108, 134, 140, 146, 170, 170, 198, 213, 215, 230, 231, 233, 247, 264, 268, 269, 287, 464, 494, 521, 578, 624]}, "(0, 0, ζ)": {"ζ = 0": [-263, 0, 0, 0, 74, 78, 80, 80, 89, 99, 118, 123, 138, 144, 147, 165, 172, 200, 212, 214, 224, 226, 231, 246, 251, 268, 290, 315, 447, 506, 517, 575, 623], "ζ = 1/4*": [-282, 25, 45, 49, 65, 74, 83, 89, 97, 111, 114, 123, 130, 136, 163, 164, 169, 203, 208, 218, 221, 230, 231, 239, 246, 272, 300, 317, 452, 504, 515, 575, 626], "ζ = 1/2": [-299, -22, 49, 66, 69, 77, 77, 91, 99, 108, 119, 122, 139, 145, 158, 170, 184, 201, 204, 210, 227, 231, 233, 233, 235, 284, 306, 318, 456, 502, 513, 575, 628]}}, "density_of_states": {"bin_width_cm-1": 40, "percent_of_modes": [3, 12, 16, 9, 8, 20, 7, 5, 1, 0, 0, 4, 3, 2, 3, 3], "percent_imaginary": 3.3}, "mean_frequency_cm-1": null, "zero_point_energy_meV_per_atom": null, "vibrational_entropy_J_per_K_mol_atoms": null, "isochoric_heat_capacity_J_per_K_mol_atoms": null}, "ground_state": {"method": "r²SCAN+U", "program": "our DFT code", "energy_above_hull_meV_per_atom": 28, "magnetic_order": "ferromagnetic", "kind_of_order_is_decided_in_this_method": false}, "notes_on_the_results": {"notes": ["There are imaginary modes at 6 of the 6 wavevectors that were calculated. The lowest calculated mode is 332i cm⁻¹ at the zone-boundary point q = (1, 0, 0). It has 100% of its kinetic energy on F. F moves furthest. So the crystal, as calculated, would distort at 0 K.", "The optical frequencies at Γ are without the shift of the longitudinal modes, which takes none above the highest.", "The sums over the modes don't count as values, since they need every mode to be real. With every imaginary mode, which is 3.3% of all, taken as a real one of the same size, the sums over the zone give a mean frequency of 220 cm⁻¹, a zero-point energy of 40.9 meV per atom, and at 298 K an entropy of 31.5 and a heat capacity of 22.1 J/(K·mol of atoms). The lowest gap in the spectrum runs from 187 to 198 cm⁻¹.", "In a magnet with a gap, an imaginary mode of over half the spectrum's highest frequency may mean that the electrons' calculated state is itself unstable, or nearly so, to another order of charges or orbitals. Its size may then be far off, and it needn't show that the real crystal distorts.", "The forces are those of its calculated ferromagnetic order at 0 K.", "The remaining notes are on the crystal's structure and ground state.", "The magnetic order is undecided, since the lowest states are too close to rank with confidence.", "The gap depends on the order: in r²SCAN+U and on the same k-points, another state, with opposed spins and no net moment, has a gap that is 0.11 eV wider."]}, "run_times": {"this_property": ["Our DFT code, r²SCAN+U single point, 92 runs (spin-polarised): from 19 s (11 atoms, 128 k-points) to 72 s (22 atoms, 64 k-points) on 16 vCPUs (AMD EPYC), summing to 66 min.", "Our DFT code, PBEsol+U single point, 5 runs (11 atoms, spin-polarised): from 4 s (30 k-points, light settings) to 15 s (224 k-points) on 4 vCPUs, summing to 42 s.", "Our DFT code, PBEsol+U search for the lowest filling of the orbitals, 2 runs (11 atoms, 12 k-points, spin-polarised, light settings): 6 to 22 s each on 4 vCPUs (Intel Xeon).", "Our DFT code, PBEsol+U relaxation (11 atoms, 60 k-points, spin-polarised, 6 steps): 13 s on 4 vCPUs (AMD EPYC 9R45).", "Our DFT code, PBEsol+U single point with band energies, 2 runs (11 atoms, 224 k-points, spin-polarised): 11 s (bands at 34 k-points) and 19 s (bands at 90 k-points) on 16 vCPUs (AMD EPYC).", "Our DFT code, PBEsol+U DFPT permittivity and Born charges with their ground state (11 atoms, 60 k-points, spin-polarised): 6.2 min on 4 vCPUs (Intel Xeon Platinum 8175M).", "phonopy, phonon spectrum and thermal properties from given force constants (11 atoms): 3 s on 4 vCPUs (AMD EPYC).", "phonopy, phonon density of states from given force constants (11 atoms): 3 s on 4 vCPUs (AMD EPYC).", "phonopy, phonon dispersion from given force constants (11 atoms): 2 s on 4 vCPUs (AMD EPYC).", "Together these used 18 vCPU-hours."]}}